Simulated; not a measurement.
{"material": "TiIr3", "structure_type": "space group Pm-3m", "space_group": "Pm-3m (221)", "method": "Plane-wave PAW DFT, on a perfect, fully ordered crystal. r²SCAN, PBEsol and RPBE each relaxed it at 0 K within its space group, and searched its primitive cell for a lower electronic or magnetic state. Each keeps its own lattice. The main method is r²SCAN, whose lattice and moments any further method takes, with no such search. Spin–orbit coupling is left out unless it's named. Each film or square line is a flawless single crystal at 295 K, with the bulk's bands, and with walls that are assumed to scatter every electron diffusely. Grain boundaries, liners, surface states and confinement are left out, so the narrowest widths only show that model's limit. It's solved in the relaxation-time approximation, in which each state takes the transport time of the nearest patch of the Fermi surface in the bulk's full Boltzmann solution for scattering by phonons. A mean is over 192 evenly spread orientations, as for long grains in series.", "lab_check": "This model passed its lab check on elemental metals' films. With diffuse faces the main method differed from 16 measured rises in resistivity of thin single-crystal films, of 6 elemental metals and nearly all from one laboratory, by 39% on average (12 too low), where our limit for passing is 50%, and gave about half of the one magnet's. It differed from 12 less certain values by a factor of 1.5 on average. An earlier study of this model missed a stricter limit on more films. Lines are unchecked. No compound has a firm check.", "conventional_cell_by_method": {"r²SCAN": {"a_A": 3.8514}, "PBEsol": {"a_A": 3.8331}, "RPBE": {"a_A": 3.893}}, "primitive_cell_in_r²SCAN": {"vectors_A": [[3.8514, 0.0, 0.0], [0.0, 3.8514, 0.0], [0.0, 0.0, 3.8514]], "fractional_sites": [["Ti", 0.0, 0.0, 0.0], ["Ir", 0.0, 0.5, 0.5], ["Ir", 0.5, 0.0, 0.5], ["Ir", 0.5, 0.5, 0.0]]}, "largest_difference_from_a_fuller_solution_on_the_Cartesian_axes_at_5_to_20_nm_percent": {"r²SCAN": 0.2, "PBEsol": 0.2, "RPBE": 0.2, "r²SCAN with spin–orbit coupling": 0.1}, "widths_nm": [2, 3, 4, 5, 7, 10, 15, 20, 30, 50], "mean_resistivity_uohm_cm": {"r²SCAN": {"bulk": 12.6, "film": [31.6, 25.8, 22.8, 20.8, 18.6, 16.8, 15.3, 14.6, 13.9, 13.4], "line": [52.6, 39.6, 32.9, 28.9, 24.3, 20.7, 17.9, 16.6, 15.2, 14.1]}, "PBEsol": {"bulk": 11.3, "film": [29.1, 23.8, 20.9, 19.1, 16.9, 15.2, 13.9, 13.2, 12.5, 12.0], "line": [49.3, 36.9, 30.6, 26.8, 22.4, 19.0, 16.4, 15.0, 13.7, 12.7]}, "RPBE": {"bulk": 13.5, "film": [32.4, 26.7, 23.6, 21.7, 19.4, 17.6, 16.2, 15.5, 14.8, 14.2], "line": [53.2, 40.2, 33.7, 29.7, 25.0, 21.5, 18.8, 17.4, 16.0, 15.0]}, "r²SCAN with spin–orbit coupling": {"bulk": 14.1, "film": [34.3, 28.2, 24.9, 22.8, 20.4, 18.5, 17.0, 16.3, 15.5, 14.9], "line": [56.8, 42.8, 35.7, 31.4, 26.4, 22.7, 19.7, 18.3, 16.9, 15.7]}}, "least_and_most_of_the_orientations_tried_in_r²SCAN_uohm_cm": {"film": {"5 nm": [18.6, 22.3], "10 nm": [15.7, 17.5], "20 nm": [14.2, 14.9]}, "line": {"5 nm": [25.7, 30.8], "10 nm": [19.4, 21.7], "20 nm": [16.0, 17.1]}}, "by_top_face_in_r²SCAN_uohm_cm": {"(001), with the current along [100]": {"film": {"5 nm": 22.3, "10 nm": 17.5, "20 nm": 14.9}, "line": {"5 nm": 30.8, "10 nm": 21.7, "20 nm": 17.1}}, "(001), with the current at right angles to [100]": {"film": {"5 nm": 22.3, "10 nm": 17.5, "20 nm": 14.9}, "line": {"5 nm": 30.8, "10 nm": 21.7, "20 nm": 17.1}}, "(110), with the current along [001]": {"film": {"5 nm": 20.7, "10 nm": 16.9, "20 nm": 14.7}, "line": {"5 nm": 30.6, "10 nm": 21.5, "20 nm": 16.9}}, "(110), with the current at right angles to [001]": {"film": {"5 nm": 18.6, "10 nm": 15.7, "20 nm": 14.2}, "line": {"5 nm": 29.0, "10 nm": 20.7, "20 nm": 16.5}}, "(111), with the current along [10-1]": {"film": {"5 nm": 20.7, "10 nm": 16.7, "20 nm": 14.6}, "line": {"5 nm": 29.2, "10 nm": 20.9, "20 nm": 16.6}}, "(111), with the current at right angles to [10-1]": {"film": {"5 nm": 20.7, "10 nm": 16.7, "20 nm": 14.6}, "line": {"5 nm": 28.5, "10 nm": 20.5, "20 nm": 16.4}}}, "mean_resistivity_of_a_10_nm_line": {"range_across_methods_as_percent_of_their_mean": 18.0, "over_copper's_in_the_same_functional": {"r²SCAN": 2.55, "PBEsol": 2.37, "RPBE": 2.48, "r²SCAN with spin–orbit coupling": 2.79}}, "mean_resistivity_of_a_5_nm_line": {"range_across_methods_as_percent_of_their_mean": 16.0, "over_copper's_in_the_same_functional": {"r²SCAN": 1.99, "PBEsol": 1.87, "RPBE": 1.92, "r²SCAN with spin–orbit coupling": 2.16}}, "run_times": ["r²SCAN relaxation of the crystal, with a search for lower electronic states, in the DFT code (4 atoms): 50 s on 32 vCPUs (AMD EPYC).", "PBEsol relaxation of the crystal, with a search for lower electronic states, in the DFT code (4 atoms): 18 s on 32 vCPUs (Intel Xeon).", "RPBE relaxation of the crystal, with a search for lower electronic states, in the DFT code (4 atoms): 70 s on 32 vCPUs (Intel Xeon).", "r²SCAN phonons and phonon-limited resistivity, in the DFT code (4 atoms): 682 s on 32 vCPUs (AMD EPYC 9755).", "PBEsol phonons and phonon-limited resistivity, in the DFT code (4 atoms): 338 s on 32 vCPUs (AMD EPYC 9755).", "RPBE phonons and phonon-limited resistivity, in the DFT code (4 atoms): 198 s on 32 vCPUs (AMD EPYC).", "r²SCAN with spin–orbit coupling phonons and phonon-limited resistivity, in the DFT code (4 atoms): 2,059 s on 32 vCPUs (AMD EPYC)."]}